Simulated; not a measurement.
{"material": "amorphous Si₉₂Ca₈ oxynitride with 28% N", "nominal_atomic_percent": {"Ca": 2.98, "N": 17.57, "O": 45.18, "Si": 34.27}, "how_its_cells_were_made": "The learned potential PET-MAD-S 1.6 cooled 6 melts of about 102 atoms (starting temperature 4000 to 4300 K) at 88 to 95 K/ps, with its pressure corrected to DFT's, to 45% of their starting temperature, and then to 300 K in a few ps. VASP, in r²SCAN+rVV10 without spin, then relaxed each glass's atoms and volume at 0 K. Springs kept the hot anions from pairing. So fast a quench leaves more disorder than a real glass has, and the composition may really crystallise or unmix.", "cell": "Number 1 of 6. One cell's values scatter about the glass's.", "atoms_in_the_cell": {"Ca": 3, "N": 18, "O": 46, "Si": 35}, "structure": {"method": "A learned potential's quench, last relaxed in r²SCAN+rVV10 by our DFT code.", "cubic_cell_side_angstrom": 11.158, "positions_angstrom": {"Ca": [[5.84, 2.05, 2.15], [4.97, 10.15, 0.09], [3.91, 2.73, 5.17]], "N": [[9.3, 8.32, 4.95], [3.35, 9.7, 7.59], [9.28, 10.13, 10.95], [2.38, 7.15, 8.04], [9.86, 0.97, 7.41], [6.47, 3.33, 3.89], [5.47, 5.83, 4.77], [7.97, 1.61, 5.44], [2.49, 10.11, 4.82], [9.12, 9.19, 2.38], [1.62, 4.33, 7.32], [11.11, 11.0, 1.18], [4.12, 4.99, 8.28], [10.39, 3.51, 6.31], [0.39, 0.41, 9.65], [9.46, 7.45, 7.2], [8.01, 10.18, 6.94], [6.53, 5.08, 8.73]], "O": [[0.92, 10.79, 6.95], [10.85, 3.09, 8.91], [9.21, 3.64, 3.95], [2.17, 2.44, 9.22], [1.74, 3.34, 4.78], [2.11, 6.91, 0.18], [0.23, 9.38, 3.51], [10.97, 5.71, 0.53], [4.71, 6.3, 10.58], [10.44, 5.78, 5.14], [9.52, 1.73, 0.08], [7.91, 4.91, 5.76], [3.25, 0.84, 6.82], [0.78, 7.89, 5.54], [5.39, 2.52, 8.83], [5.79, 1.09, 11.15], [4.28, 1.05, 3.73], [11.15, 7.25, 9.54], [6.8, 8.0, 5.82], [9.13, 4.03, 1.33], [5.1, 7.59, 8.32], [1.7, 4.97, 9.63], [7.25, 3.18, 10.5], [4.88, 8.39, 4.0], [1.95, 1.4, 0.5], [8.63, 7.93, 9.65], [7.52, 0.95, 9.05], [10.4, 9.55, 8.44], [0.03, 8.3, 0.76], [4.25, 7.89, 1.37], [3.63, 8.65, 10.09], [7.16, 8.65, 0.67], [8.29, 1.83, 2.5], [11.04, 2.32, 2.08], [3.35, 0.3, 9.61], [5.53, 11.15, 7.89], [5.63, 3.64, 6.42], [8.65, 6.64, 1.34], [3.64, 10.07, 2.37], [7.07, 7.55, 3.21], [1.8, 0.78, 3.03], [9.68, 10.87, 4.78], [8.46, 3.4, 8.21], [2.37, 7.9, 3.32], [8.85, 5.25, 10.22], [6.81, 9.75, 9.55]], "Si": [[0.91, 1.1, 1.76], [2.42, 10.55, 6.44], [6.39, 4.52, 5.12], [5.2, 6.12, 9.01], [5.4, 3.94, 8.0], [3.62, 7.36, 11.12], [9.39, 4.49, 5.3], [10.97, 11.01, 8.11], [0.86, 3.81, 5.96], [9.82, 2.68, 7.7], [1.46, 8.77, 4.35], [1.93, 1.1, 10.06], [3.54, 8.22, 8.38], [9.49, 2.48, 1.55], [9.98, 8.0, 8.72], [7.05, 10.76, 8.25], [7.84, 4.29, 9.43], [9.39, 5.41, 0.58], [9.81, 9.52, 3.91], [6.47, 1.88, 9.91], [0.52, 7.02, 11.05], [8.0, 9.14, 10.49], [6.05, 7.32, 4.51], [3.81, 8.47, 2.83], [7.96, 2.52, 4.07], [10.4, 7.3, 5.74], [7.97, 7.96, 1.98], [10.29, 0.35, 10.89], [3.11, 11.14, 3.53], [8.85, 0.39, 6.05], [8.25, 8.52, 6.31], [1.18, 3.66, 8.85], [10.26, 9.55, 1.15], [2.51, 5.54, 8.22], [3.97, 0.04, 8.09]]}}, "density": {"method": "The volume that VASP's r²SCAN+rVV10 gave after the learned potential's quench.", "known_error": "It was 4% from the measured density (root mean square) in 45 oxide glasses and dense films.", "g_per_cm3": 2.5}, "thermal_conductivity": {"method": "Calculated by the harmonic theory of Allen and Feldman, in r²SCAN+rVV10 without spin, by our plane-wave PAW DFT code. That relaxed the cell's atoms again at its volume, to 0.003 eV/Å, and found its force constants by perturbation theory, at 500 eV and Γ. They were interpolated to 4×4×4 wavevectors, with the long-ranged forces of the Born charges. A mode's diffusivity sums its couplings to the others by the heat flux, and we gave that sum's delta function a Gaussian's standard deviation of 1.5 meV, which is four spacings of the lower half of the modes. The modes have Bose–Einstein statistics, and the structure is frozen at every temperature. Anharmonicity, the long free paths of sound waves, any electrons' heat and a film's interfaces are left out.", "known_error": "It usually reads low, and it failed its check on films. For about 55 bulk oxide glasses at room temperature, it gave a median 0.8 of the measured value, and 0.65 to 1.1 for eight in ten. About a quarter of those were measured as diffusivities, which we multiplied by our own heat capacities. For 19 oxide and nitride films the median was 0.8 too, but that range was 0.5 to 1.6, and it predicted the changes between one laboratory's films no better than assuming none. In–Zn and In–Ga–Zn oxides read 0.45 to 0.75, and no oxide of Hf or Zr could be checked. Other temperatures are nearly unchecked, and the cold values can be much lower still, as Si₃N₄'s was at 100 K.", "at_300_k_w_per_m_k": 0.928, "along_x_y_and_z_at_300_k_w_per_m_k": [0.891, 0.97, 0.923], "by_temperature_w_per_m_k": {"100 K": 0.428, "150 K": 0.617, "200 K": 0.752, "250 K": 0.852, "300 K": 0.928, "400 K": 1.03, "500 K": 1.1, "600 K": 1.14}}, "dielectric_response": {"method": "Perturbation theory in r²SCAN+rVV10 by our DFT code, on a shifted 2×2×2 mesh, with the ions' part from the harmonic modes at Γ. One soft mode can dominate that part in a cell.", "known_error": "These weren't themselves checked against measurements. In 356 oxide cells both constants were a median 2% above those of a method in VASP, whose static constant erred by about 25% against measured oxides. That one was 1.6 to 1.8 times too high for five of nine films with much La or Zr, and only 0.4 to 0.6 of the four highest measured constants, those of Nb₂O₅, SrTa₂O₆, LaLuO₃ and a bismuth borate.", "electronic_dielectric_constant": 2.65, "static_dielectric_constant": 5.77, "mean_born_charges_e": {"Ca": 2.44, "N": -2.06, "O": -1.75, "Si": 3.15}}, "run_times": ["r²SCAN+rVV10 relaxation, perturbation theory with a field and Allen–Feldman sums in our DFT code (102 atoms): 422 s on 16 vCPUs (AMD EPYC)."]}